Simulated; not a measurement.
{"formula": "Rh2MnGe", "space_group": "I4/mmm", "property": "relaxed structure and ground state", "method": {"name": "AM05", "program": "VASP 6.6.1", "in_general": "The crystal is relaxed with density functional theory in VASP, a plane-wave PAW code, using AM05, a GGA functional, with spin. DFT starts from a learned potential's guess (PET-MAD or PET-OMat) where that lies near the starting structure, and from the starting structure too where the guess goes far. A few collinear magnetic orders are tried wherever a moment survives, and the relaxation keeps the starting symmetry unless such an order lowers it. All this is at 0 K, for perfectly ordered crystals, without zero-point energy, spin–orbit coupling, a Hubbard U or long-range dispersion forces. VASP gives the energies, forces and stresses, and our own optimiser moves the atoms and the cell, with the stress corrected for the finite cutoff."}, "structure": {"cell": {"a": 3.974, "c": 6.741}, "sites": [["Rh", "4d", 0, 0.5, 0.25], ["Mn", "2a", 0, 0, 0], ["Ge", "2b", 0, 0, 0.5]], "relaxed_in": "AM05", "starting_structure": "a calculated one from the Materials Project", "before_relaxation": {"space_group": "Fm-3m", "cell": {"a": 6.041}, "sites": [["Rh", "8c", 0.25, 0.25, 0.25], ["Mn", "4a", 0, 0, 0], ["Ge", "4b", 0.5, 0.5, 0.5]]}}, "values": {"volume_Å3_per_atom": 13.3, "density_g_per_cm3": 10.4, "formation_energy_eV_per_atom": -0.436, "band_gap_eV": 0.0, "magnetic_order": "antiferromagnetic", "net_spin_moment_μB_per_formula_unit": 0.0, "largest_atomic_spin_moment_μB": 3.41}, "notes_on_the_results": {"notes": ["Relaxed Rh₂MnGe: space group I4/mmm, 4 atoms in the primitive cell, 13.30 Å³ per atom, 10.40 g/cm³", "The crystal began in space group Fm-3m with 4 atoms in the primitive cell, and lost some of that symmetry.", "Neighbours: Rh has 4 Mn at 2.61 Å, 4 Ge at 2.61 Å and 4 Rh at 2.81 Å [cuboctahedron]. Mn has 8 Rh at 2.61 Å and 4 Ge at 2.81 Å [cuboctahedron]. Ge has 8 Rh at 2.61 Å and 4 Mn at 2.81 Å [cuboctahedron]. The shortest Mn–Mn distance is 3.97 Å and Ge–Ge 3.97 Å.", "Formation energy: −0.436 eV per atom, from fcc Rh (space group Fm-3m), fcc Mn (space group Fm-3m, not its usual form) and Ge (space group Fd-3m).", "Magnetism: antiferromagnetic, with no net moment. Spins are parallel out to 3.97 Å, and opposed in all of the Mn–Mn pairs at 4.39 Å and in none at 5.62 Å. The spins form alternating (001) layers, 3.4 Å apart. In the usual cubic axes of the undistorted crystal, they are (100) layers. The moments within atomic spheres, whose radii are about 0.4 of each atom's shortest bond and so grow with it, are Mn ±3.41, Ge ±0.04 μB.", "This is the lowest state found from six collinear starts. On the structure to which parallel spins first relaxed, rougher runs with fewer k-points give the states these energies in meV per Mn, by the share of Mn–Mn pairs that are opposed: parallel, 0; 1/4 at 4.23 Å and half at 5.98 Å, +33; 2/3 at 4.23 Å and 1/3 at 5.98 Å, +50; this order (2/3 at 4.23 Å and none at 5.98 Å), +59. With each relaxed and with the full k-points, this state lies 64 meV per Mn below parallel spins. The list leaves out further states, from +66 up.", "This order ends lower than in the list, after a relaxation that strains the crystal by up to 11.9%.", "Parallel spins gain 33 meV per Mn by a distortion that changes the crystal's symmetry, to which an opposed order led, and the comparison allows for that.", "Band gap (AM05): none, so it is a metal. Its electrons could fill whole bands, but these overlap the next by at least 0.95 eV. The density of states at the Fermi level, averaged over about 0.1 eV, is 0.27 per eV per atom."]}, "run_times": {"this_calculation": ["VASP, AM05 single point, 9 runs (spin-polarised): from 15 s (4 atoms, 432 k-points, light settings) to 2.0 min (8 atoms, 392 k-points) on 16 vCPUs, summing to 7.9 min.", "VASP, AM05 single point, 2 runs (16 atoms, 128 k-points, spin-polarised, light settings): 2.3 to 2.6 min each on 32 vCPUs (AMD EPYC).", "The learned potential PET-OMat, finite-difference Hessian to precondition DFT's relaxation, 7 runs: from 8 s to 13 s (both of those: 8 atoms) on 4 vCPUs (Intel Xeon), summing to 65 s.", "VASP, AM05 relaxation, 7 runs (spin-polarised): from 57 s (4 atoms, 7×7×7 k-mesh, 3 steps) to 7.2 min (8 atoms, 245 k-points, 8 steps) on 16 vCPUs, summing to 27 min.", "VASP, AM05 single point with band energies (8 atoms, 392 k-points, bands at 123 k-points, spin-polarised): 4.7 min on 16 vCPUs (AMD EPYC).", "Together these used 13 vCPU-hours."]}}